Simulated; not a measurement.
{"formula": "Cu2ZnO4", "space_group": "Fd-3m", "property": "effective masses", "method": {"name": "r²SCAN without spin–orbit coupling or phonons, as the bare bands' conductivity masses, averaged over each edge's carriers at 300 K", "program": "The DFT code and BoltzTraP2 26.3.1"}, "notes": ["The distance to the next band is the least at one k-point, among the states within 0.1 eV of the edge.", "A density-of-states mass is that of one band with both spins which would hold as many carriers.", "The moments are held in their order, which a real crystal may have lost at 300 K. Another order, even of nearly the same energy, can halve or double a heavy mass.", "Coordinates of k are in the reciprocal axes of the conventional cell.", "The remaining notes are on the crystal's structure and ground state.", "A non-collinear magnetic order, of which none was calculated, may be lower.", "r²SCAN can choose the wrong magnetic order, or give one to a crystal that really has none."], "caution": "Some of these results are doubtful; see the notes after them.", "values": {"electron_mass_mₑ": 0.58, "electron_density_of_states_mass_mₑ": 1.2, "effective_density_of_conduction_states_at_300_K_per_cm3": 3.2e+19, "conduction_bottom_at": "near k = (0.89, 0, 0)", "distance_to_the_next_conduction_band_of_its_spin_eV": 0.0, "distance_to_the_conduction_bottom_of_the_other_spin_eV": 3.38, "hole_mass_mₑ": 3.4, "hole_density_of_states_mass_mₑ": 3.6, "effective_density_of_valence_states_at_300_K_per_cm3": 1.7e+20, "valence_top_at": "Γ", "distance_to_the_next_valence_band_of_its_spin_eV": 0.0, "distance_to_the_valence_top_of_the_other_spin_eV": 0.36}, "structure": {"origin_choice": 2, "cell": {"a": 8.268}, "sites": [["Cu", "16c", 0, 0, 0], ["Zn", "8b", 0.375, 0.375, 0.375], ["O", "32e", 0.239, 0.239, 0.239]], "relaxed_in": "r²SCAN", "starting_structure": "a calculated one from the Materials Project"}, "ground_state": {"method": "r²SCAN", "program": "dft", "energy_above_hull_meV_per_atom": 0, "magnetic_order": "ferromagnetic"}, "notes_on_the_results": {"notes": ["Two bands of one spin meet at the valence top.", "HSE06 puts the valence top in the other spin, so the holes' masses may differ from these.", "The gap of these bands, 0.34 eV, is well under HSE06's, 1.61, but HSE06 can overstate the gaps of such compounds, so either may be the nearer.", "The real crystal may be a metal, without these band edges.", "The remaining notes are on the crystal's structure and ground state.", "Without a U, the gap in r²SCAN of a compound with moments on an open d shell can be several times too narrow."], "on_the_method": {"known_error": "We have no test on magnets or on bands as narrow as its holes', whose masses depend strongly on the functional, and whose real carriers often hop as small polarons."}}, "run_times": {"this_property": ["r²SCAN single point with band energies, 2 runs (14 atoms, 8×8×8 k-mesh, spin-polarised): 23 s (bands at 1 k-point) and 27 s (bands at 20 k-points) on 4 vCPUs (AMD EPYC).", "r²SCAN single point with band energies, 5 runs (14 atoms, 8×8×8 k-mesh, spin-polarised): from 19 s (bands at 69 k-points) to 24 s (bands at 320 k-points) on 16 vCPUs, summing to 1.8 min.", "BoltzTraP2, band interpolation and Boltzmann transport (14 atoms, 13 bands, 412 irreducible k-points): 18 s on 4 vCPUs (AMD EPYC).", "Together these used 33 vCPU-minutes."]}}